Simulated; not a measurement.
{"material": "amorphous GeO₂ on GaN", "family": "amorphous insulators on GaN and silicon carbide", "design": {"channel": "GaN", "host": "Ge", "guest": null, "share": 0.3, "nitrogen": 0}, "what": "one periodic stack of amorphous GeO₂ and GaN(0001), with two interfaces", "formula": "Ga120Ge40H18N120O89", "method": "Quenched from the melt with the learned potential PET-MAD, and partly relaxed in r²SCAN with the channel's inner planes held. The barriers use this stack's line-up, HSE06 edges for the channel, and dielectric-dependent PBE0 edges for the vibrating glass. The channel is two mirrored halves, whose backs are capped with hydrogen and face each other across a gap.", "check_against_measurements": {"summary": "Barriers for holes were compared with 18 photoemission values from three groups, mostly of simple oxides on GaN. A change of insulator within one group's values was 0.63 eV off, against 1.03 eV for predicting no change, but among the metal oxides alone it was hardly better than predicting no change. Barriers for electrons failed the same check (1.6 eV off, no better than no change), and oxynitrides, the interface's own dipole and the other properties are unchecked.", "properties": {"barrier for holes": {"bar": "missed, with an error in a change of 0.63 eV, where 0.5 was allowed and predicting no change gives 1.03", "least_change_taken_as_resolved": "0.65 eV"}}, "failed": {"barrier for electrons": "an error in a change of 1.63 eV, against a bar of 0.50 and 1.60 for predicting no change"}}, "known_limit": "Against 12 measured cases on GaN and SiC, ten of this method's conduction edges were within about 0.8 eV, as often high as low. MgO's was about 3 eV too low, and that of an oxide of Al and Ti 1.5 eV too high. So a change in the barrier for electrons between insulators was no better than predicting none.", "caveats": ["By our own rule, a cell is partly crystallised if its cations' strongest Bragg peak is over half a perfect crystal's. Glassy ones have 0.15 to 0.4 of it, and some lie between.", "The hybrid's gaps of these glasses can miss those of real films by about 2 eV either way. Silica's is 9.9 eV against a measured 8.9 (Afanas'ev and Stesmans, 2000), and MgO's barriers on GaN are 2.3 eV for holes and 0.1 for electrons, against a measured 1.2 and 2.8 (Supardan and colleagues, 2019)."], "quench_ps": 13.8, "partly_crystallised": false, "strongest_bragg_peak_of_the_cations": 0.225, "barriers_ev": {"electrons": 1.0, "holes": 2.491}, "r2scan_gap_at_one_k_point_ev": 2.314, "largest_force_left_ev_angstrom": 0.124, "structure_from_learned_potential": {"lattice_angstrom": [[9.567, 5.524, 0.0], [-9.567, 5.524, 0.0], [0.0, 0.0, 50.676]], "sites_fractional": [["Ga", 0.0089, 0.5066, 0.5513], ["Ga", 0.1697, 0.8365, 0.5518], ["Ga", 0.999, 0.9977, 0.5542], ["Ga", 0.171, 0.3326, 0.5507], ["Ga", 0.3369, 0.6704, 0.5518], ["Ga", 0.3413, 0.1685, 0.5535], ["Ga", 0.4988, 0.5004, 0.5536], ["Ga", 0.6771, 0.8335, 0.553], ["Ga", 0.5043, 0.0043, 0.5559], ["Ga", 0.6741, 0.338, 0.5543], ["Ga", 0.8314, 0.6709, 0.5545], ["Ga", 0.8417, 0.1701, 0.5557], ["N", 0.1715, 0.6713, 0.5393], ["N", 0.3389, 0.0014, 0.5406], ["N", 0.17, 0.1634, 0.5409], ["N", 0.3341, 0.501, 0.5399], ["N", 0.5094, 0.8386, 0.5425], ["N", 0.5074, 0.3381, 0.5411], ["N", 0.6642, 0.6615, 0.54], ["N", 0.8385, 0.0061, 0.5406], ["N", 0.6742, 0.1698, 0.5425], ["N", 0.8396, 0.5062, 0.5413], ["N", 0.9991, 0.8339, 0.5411], ["N", 0.0043, 0.3365, 0.5409], ["Ga", 0.1671, 0.6673, 0.5015], ["Ga", 0.3347, 0.0005, 0.5025], ["Ga", 0.167, 0.165, 0.5024], ["Ga", 0.334, 0.5003, 0.5018], ["Ga", 0.5022, 0.8352, 0.5031], ["Ga", 0.5014, 0.3344, 0.5027], ["Ga", 0.6663, 0.6655, 0.5022], ["Ga", 0.8343, 0.0014, 0.5025], ["Ga", 0.6679, 0.1669, 0.5035], ["Ga", 0.8334, 0.501, 0.5027], ["Ga", 0.9991, 0.8332, 0.5026], ["Ga", 0.9996, 0.3329, 0.5023], ["N", 0.0, 0.5, 0.4898], ["N", 0.1667, 0.8333, 0.4898], ["N", 0.0, 0.0, 0.4898], ["N", 0.1667, 0.3333, 0.4898], ["N", 0.3333, 0.6667, 0.4898], ["N", 0.3333, 0.1667, 0.4898], ["N", 0.5, 0.5, 0.4898], ["N", 0.6667, 0.8333, 0.4898], ["N", 0.5, 0.0, 0.4898], ["N", 0.6667, 0.3333, 0.4898], ["N", 0.8333, 0.6667, 0.4898], ["N", 0.8333, 0.1667, 0.4898], ["Ga", 0.0, 0.5, 0.4512], ["Ga", 0.1667, 0.8333, 0.4512], ["Ga", 0.0, 0.0, 0.4512], ["Ga", 0.1667, 0.3333, 0.4512], ["Ga", 0.3333, 0.6667, 0.4512], ["Ga", 0.3333, 0.1667, 0.4512], ["Ga", 0.5, 0.5, 0.4512], ["Ga", 0.6667, 0.8333, 0.4512], ["Ga", 0.5, 0.0, 0.4512], ["Ga", 0.6667, 0.3333, 0.4512], ["Ga", 0.8333, 0.6667, 0.4512], ["Ga", 0.8333, 0.1667, 0.4512], ["N", 0.1667, 0.6667, 0.4385], ["N", 0.3333, 1.0, 0.4385], ["N", 0.1667, 0.1667, 0.4385], ["N", 0.3333, 0.5, 0.4385], ["N", 0.5, 0.8333, 0.4385], ["N", 0.5, 0.3333, 0.4385], ["N", 0.6667, 0.6667, 0.4385], ["N", 0.8333, 1.0, 0.4385], ["N", 0.6667, 0.1667, 0.4385], ["N", 0.8333, 0.5, 0.4385], ["N", 0.0, 0.8333, 0.4385], ["N", 1.0, 0.3333, 0.4385], ["Ga", 0.1667, 0.6667, 0.3999], ["Ga", 0.3333, 1.0, 0.3999], ["Ga", 0.1667, 0.1667, 0.3999], ["Ga", 0.3333, 0.5, 0.3999], ["Ga", 0.5, 0.8333, 0.3999], ["Ga", 0.5, 0.3333, 0.3999], ["Ga", 0.6667, 0.6667, 0.3999], ["Ga", 0.8333, 1.0, 0.3999], ["Ga", 0.6667, 0.1667, 0.3999], ["Ga", 0.8333, 0.5, 0.3999], ["Ga", 0.0, 0.8333, 0.3999], ["Ga", 1.0, 0.3333, 0.3999], ["N", 0.0, 0.5, 0.3873], ["N", 0.1667, 0.8333, 0.3873], ["N", 0.0, 0.0, 0.3873], ["N", 0.1667, 0.3333, 0.3873], ["N", 0.3333, 0.6667, 0.3873], ["N", 0.3333, 0.1667, 0.3873], ["N", 0.5, 0.5, 0.3873], ["N", 0.6667, 0.8333, 0.3873], ["N", 0.5, 0.0, 0.3873], ["N", 0.6667, 0.3333, 0.3873], ["N", 0.8333, 0.6667, 0.3873], ["N", 0.8333, 0.1667, 0.3873], ["Ga", 0.0, 0.5, 0.3487], ["Ga", 0.1667, 0.8333, 0.3487], ["Ga", 0.0, 0.0, 0.3487], ["Ga", 0.1667, 0.3333, 0.3487], ["Ga", 0.3333, 0.6667, 0.3487], ["Ga", 0.3333, 0.1667, 0.3487], ["Ga", 0.5, 0.5, 0.3487], ["Ga", 0.6667, 0.8333, 0.3487], ["Ga", 0.5, 0.0, 0.3487], ["Ga", 0.6667, 0.3333, 0.3487], ["Ga", 0.8333, 0.6667, 0.3487], ["Ga", 0.8333, 0.1667, 0.3487], ["N", 0.1667, 0.6667, 0.336], ["N", 0.3333, 1.0, 0.336], ["N", 0.1667, 0.1667, 0.336], ["N", 0.3333, 0.5, 0.336], ["N", 0.5, 0.8333, 0.336], ["N", 0.5, 0.3333, 0.336], ["N", 0.6667, 0.6667, 0.336], ["N", 0.8333, 1.0, 0.336], ["N", 0.6667, 0.1667, 0.336], ["N", 0.8333, 0.5, 0.336], ["N", 0.0, 0.8333, 0.336], ["N", 1.0, 0.3333, 0.336], ["H", 0.3333, 1.0, 0.3159], ["H", 0.1667, 0.1667, 0.3159], ["H", 0.3333, 0.5, 0.3159], ["H", 0.5, 0.8333, 0.3159], ["H", 0.6667, 0.6667, 0.3159], ["H", 0.6667, 0.1667, 0.3159], ["H", 0.8333, 0.5, 0.3159], ["H", 0.0, 0.8333, 0.3159], ["H", 1.0, 0.3333, 0.3159], ["Ga", 0.0004, 0.4992, 0.9995], ["Ga", 0.1625, 0.8308, 0.001], ["Ga", 0.0023, 0.0033, 0.9972], ["Ga", 0.1664, 0.3377, 0.0028], ["Ga", 0.3346, 0.6728, 0.9986], ["Ga", 0.3358, 0.1699, 0.0042], ["Ga", 0.4971, 0.4995, 0.0011], ["Ga", 0.6629, 0.829, 0.9991], ["Ga", 0.4974, 0.0017, 0.9995], ["Ga", 0.6704, 0.3354, 0.9981], ["Ga", 0.8298, 0.6649, 0.9984], ["Ga", 0.8306, 0.1636, 0.0003], ["N", 0.1657, 0.6656, 0.0125], ["N", 0.3308, 0.9991, 0.014], ["N", 0.1658, 0.1688, 0.0133], ["N", 0.3323, 0.5055, 0.0131], ["N", 0.5012, 0.8378, 0.0125], ["N", 0.5053, 0.3353, 0.0133], ["N", 0.6652, 0.664, 0.0128], ["N", 0.8329, 0.9962, 0.0113], ["N", 0.6653, 0.1677, 0.0119], ["N", 0.8352, 0.5018, 0.012], ["N", 0.9947, 0.834, 0.0114], ["N", 0.9971, 0.332, 0.0137], ["Ga", 0.1668, 0.666, 0.0508], ["Ga", 0.3334, 0.999, 0.0517], ["Ga", 0.1653, 0.166, 0.0516], ["Ga", 0.3337, 0.5017, 0.0513], ["Ga", 0.5004, 0.834, 0.0507], ["Ga", 0.5022, 0.3344, 0.0515], ["Ga", 0.6672, 0.6667, 0.0509], ["Ga", 0.8335, 0.9991, 0.0502], ["Ga", 0.6662, 0.167, 0.0506], ["Ga", 0.8337, 0.5004, 0.0505], ["Ga", 0.9987, 0.8335, 0.0503], ["Ga", 0.999, 0.3334, 0.0515], ["N", 0.0, 0.5, 0.0639], ["N", 0.1667, 0.8333, 0.0639], ["N", 0.0, 0.0, 0.0639], ["N", 0.1667, 0.3333, 0.0639], ["N", 0.3333, 0.6667, 0.0639], ["N", 0.3333, 0.1667, 0.0639], ["N", 0.5, 0.5, 0.0639], ["N", 0.6667, 0.8333, 0.0639], ["N", 0.5, 0.0, 0.0639], ["N", 0.6667, 0.3333, 0.0639], ["N", 0.8333, 0.6667, 0.0639], ["N", 0.8333, 0.1667, 0.0639], ["Ga", 0.0, 0.5, 0.1025], ["Ga", 0.1667, 0.8333, 0.1025], ["Ga", 0.0, 0.0, 0.1025], ["Ga", 0.1667, 0.3333, 0.1025], ["Ga", 0.3333, 0.6667, 0.1025], ["Ga", 0.3333, 0.1667, 0.1025], ["Ga", 0.5, 0.5, 0.1025], ["Ga", 0.6667, 0.8333, 0.1025], ["Ga", 0.5, 0.0, 0.1025], ["Ga", 0.6667, 0.3333, 0.1025], ["Ga", 0.8333, 0.6667, 0.1025], ["Ga", 0.8333, 0.1667, 0.1025], ["N", 0.1667, 0.6667, 0.1151], ["N", 0.3333, 1.0, 0.1151], ["N", 0.1667, 0.1667, 0.1151], ["N", 0.3333, 0.5, 0.1151], ["N", 0.5, 0.8333, 0.1151], ["N", 0.5, 0.3333, 0.1151], ["N", 0.6667, 0.6667, 0.1151], ["N", 0.8333, 1.0, 0.1151], ["N", 0.6667, 0.1667, 0.1151], ["N", 0.8333, 0.5, 0.1151], ["N", 0.0, 0.8333, 0.1151], ["N", 1.0, 0.3333, 0.1151], ["Ga", 0.1667, 0.6667, 0.1538], ["Ga", 0.3333, 1.0, 0.1538], ["Ga", 0.1667, 0.1667, 0.1538], ["Ga", 0.3333, 0.5, 0.1538], ["Ga", 0.5, 0.8333, 0.1538], ["Ga", 0.5, 0.3333, 0.1538], ["Ga", 0.6667, 0.6667, 0.1538], ["Ga", 0.8333, 1.0, 0.1538], ["Ga", 0.6667, 0.1667, 0.1538], ["Ga", 0.8333, 0.5, 0.1538], ["Ga", 0.0, 0.8333, 0.1538], ["Ga", 1.0, 0.3333, 0.1538], ["N", 0.0, 0.5, 0.1664], ["N", 0.1667, 0.8333, 0.1664], ["N", 0.0, 0.0, 0.1664], ["N", 0.1667, 0.3333, 0.1664], ["N", 0.3333, 0.6667, 0.1664], ["N", 0.3333, 0.1667, 0.1664], ["N", 0.5, 0.5, 0.1664], ["N", 0.6667, 0.8333, 0.1664], ["N", 0.5, 0.0, 0.1664], ["N", 0.6667, 0.3333, 0.1664], ["N", 0.8333, 0.6667, 0.1664], ["N", 0.8333, 0.1667, 0.1664], ["Ga", 0.0, 0.5, 0.205], ["Ga", 0.1667, 0.8333, 0.205], ["Ga", 0.0, 0.0, 0.205], ["Ga", 0.1667, 0.3333, 0.205], ["Ga", 0.3333, 0.6667, 0.205], ["Ga", 0.3333, 0.1667, 0.205], ["Ga", 0.5, 0.5, 0.205], ["Ga", 0.6667, 0.8333, 0.205], ["Ga", 0.5, 0.0, 0.205], ["Ga", 0.6667, 0.3333, 0.205], ["Ga", 0.8333, 0.6667, 0.205], ["Ga", 0.8333, 0.1667, 0.205], ["N", 0.1667, 0.6667, 0.2176], ["N", 0.3333, 1.0, 0.2176], ["N", 0.1667, 0.1667, 0.2176], ["N", 0.3333, 0.5, 0.2176], ["N", 0.5, 0.8333, 0.2176], ["N", 0.5, 0.3333, 0.2176], ["N", 0.6667, 0.6667, 0.2176], ["N", 0.8333, 1.0, 0.2176], ["N", 0.6667, 0.1667, 0.2176], ["N", 0.8333, 0.5, 0.2176], ["N", 0.0, 0.8333, 0.2176], ["N", 1.0, 0.3333, 0.2176], ["H", 0.3333, 1.0, 0.2378], ["H", 0.1667, 0.1667, 0.2378], ["H", 0.3333, 0.5, 0.2378], ["H", 0.5, 0.8333, 0.2378], ["H", 0.6667, 0.6667, 0.2378], ["H", 0.6667, 0.1667, 0.2378], ["H", 0.8333, 0.5, 0.2378], ["H", 0.0, 0.8333, 0.2378], ["H", 1.0, 0.3333, 0.2378], ["O", 0.4411, 0.5995, 0.9221], ["O", 0.1859, 0.7173, 0.6333], ["O", 0.5915, 0.3416, 0.8719], ["O", 0.3186, 0.8143, 0.8273], ["O", 0.9691, 0.7027, 0.7437], ["Ge", 0.0935, 0.2189, 0.8425], ["O", 0.4458, 0.4464, 0.9673], ["O", 0.5084, 0.0244, 0.5918], ["O", 0.8275, 0.0766, 0.8807], ["Ge", 0.4445, 0.1151, 0.6096], ["O", 0.3836, 0.1958, 0.5883], ["O", 0.0359, 0.0369, 0.9605], ["O", 0.4806, 0.5237, 0.5892], ["Ge", 0.9419, 0.1569, 0.7885], ["O", 0.7391, 0.5255, 0.7175], ["O", 0.776, 0.8209, 0.5815], ["Ge", 0.4326, 0.448, 0.9336], ["O", 0.5856, 0.4541, 0.922], ["O", 0.5787, 0.7061, 0.7977], ["O", 0.9562, 0.2006, 0.822], ["O", 0.1762, 0.6626, 0.7765], ["O", 0.3162, 0.0723, 0.8709], ["O", 0.8379, 0.5928, 0.8622], ["Ge", 0.7672, 0.4367, 0.8805], ["O", 0.2796, 0.2898, 0.924], ["Ge", 0.7635, 0.3114, 0.7667], ["O", 0.0597, 0.1708, 0.6383], ["Ge", 0.4976, 0.743, 0.9443], ["O", 0.4694, 0.4897, 0.7083], ["O", 0.4961, 0.5982, 0.6551], ["O", 0.5431, 0.2969, 0.6899], ["O", 0.7495, 0.8095, 0.6344], ["O", 0.4175, 0.8709, 0.7309], ["Ge", 0.4998, 0.1599, 0.869], ["O", 0.8313, 0.8255, 0.8897], ["O", 0.7338, 0.2804, 0.7327], ["O", 0.7175, 0.3545, 0.5902], ["O", 0.4325, 0.0179, 0.6842], ["O", 0.0004, 0.3088, 0.9186], ["Ge", 0.2435, 0.9372, 0.8945], ["O", 0.1571, 0.8211, 0.587], ["O", 0.6908, 0.3537, 0.9617], ["O", 0.7654, 0.8548, 0.8385], ["O", 0.1117, 0.2388, 0.7751], ["O", 0.3229, 0.8358, 0.8969], ["Ge", 0.1867, 0.1878, 0.9514], ["O", 0.1833, 0.3118, 0.588], ["Ge", 0.5061, 0.9192, 0.8945], ["Ge", 0.5005, 0.6085, 0.7693], ["Ge", 0.8574, 0.498, 0.604], ["O", 0.8651, 0.4803, 0.7798], ["O", 0.8509, 0.9724, 0.7863], ["Ge", 0.873, 0.546, 0.6659], ["O", 0.8453, 0.6464, 0.5925], ["O", 0.8143, 0.6524, 0.9618], ["Ge", 0.0303, 0.1679, 0.6044], ["O", 0.3497, 0.7015, 0.963], ["Ge", 0.4961, 0.9375, 0.834], ["O", 0.8363, 0.5532, 0.9108], ["Ge", 0.2386, 0.8133, 0.7973], ["Ge", 0.7082, 0.8735, 0.8073], ["Ge", 0.0063, 0.6462, 0.7733], ["Ge", 0.3346, 0.4404, 0.6085], ["Ge", 0.1871, 0.6063, 0.6094], ["O", 0.5383, 0.8769, 0.8627], ["O", 0.4759, 0.0215, 0.9636], ["Ge", 0.432, 0.1252, 0.7715], ["O", 0.6007, 0.2459, 0.7821], ["Ge", 0.9385, 0.257, 0.8871], ["O", 0.8295, 0.3947, 0.6834], ["Ge", 0.8983, 0.7135, 0.8884], ["Ge", 0.1582, 0.8497, 0.6203], ["Ge", 0.6422, 0.6092, 0.7168], ["Ge", 0.2716, 0.2872, 0.791], ["Ge", 0.3861, 0.5295, 0.683], ["O", 0.3696, 0.667, 0.6948], ["O", 0.6465, 0.6686, 0.7486], ["O", 0.8434, 0.1726, 0.9644], ["O", 0.5389, 0.209, 0.638], ["O", 0.3052, 0.1513, 0.7863], ["O", 0.8478, 0.3399, 0.8761], ["O", 0.0926, 0.3215, 0.8685], ["O", 0.998, 0.8291, 0.6309], ["O", 0.8913, 0.178, 0.5913], ["O", 0.713, 0.743, 0.6926], ["O", 0.0205, 0.0116, 0.5921], ["Ge", 0.324, 0.6903, 0.7267], ["O", 0.3176, 0.1557, 0.9671], ["O", 0.0751, 0.8118, 0.8871], ["O", 0.2279, 0.3772, 0.6768], ["O", 0.063, 0.7832, 0.7979], ["O", 0.617, 0.9646, 0.8095], ["O", 0.6406, 0.7857, 0.9642], ["O", 0.9947, 0.6925, 0.6835], ["O", 0.2748, 0.1472, 0.6713], ["O", 0.7322, 0.5631, 0.6546], ["O", 0.4288, 0.1298, 0.7368], ["O", 0.8449, 0.2146, 0.772], ["Ge", 0.8651, 0.8163, 0.6095], ["O", 0.2511, 0.298, 0.8254], ["Ge", 0.8629, 0.9538, 0.8654], ["O", 0.1445, 0.3177, 0.9652], ["Ge", 0.3679, 0.9827, 0.7165], ["O", 0.1436, 0.6208, 0.7221], ["O", 0.269, 0.0302, 0.9234], ["O", 0.3668, 0.6142, 0.7522], ["O", 0.1705, 0.8461, 0.9653], ["O", 0.5642, 0.1005, 0.8945], ["Ge", 0.9857, 0.3205, 0.9525], ["Ge", 0.2228, 0.2517, 0.6551], ["Ge", 0.3144, 0.9953, 0.9545], ["O", 0.1863, 0.9037, 0.7147], ["O", 0.9207, 0.506, 0.6354], ["O", 0.5744, 0.8805, 0.921], ["O", 0.0395, 0.0502, 0.8552], ["O", 0.0118, 0.4793, 0.9635], ["O", 0.2261, 0.4899, 0.6259], ["O", 0.3535, 0.3334, 0.6312], ["Ge", 0.0686, 0.7251, 0.7152], ["O", 0.5274, 0.1089, 0.838], ["O", 0.4211, 0.4337, 0.7792], ["Ge", 0.6985, 0.3589, 0.7068], ["O", 0.0207, 0.519, 0.5895], ["Ge", 0.7265, 0.5011, 0.9439], ["Ge", 0.4417, 0.1617, 0.6676], ["Ge", 0.6785, 0.6861, 0.6595], ["O", 0.3223, 0.6687, 0.5872], ["O", 0.3772, 0.9543, 0.7814], ["O", 0.298, 0.0059, 0.6301]]}, "structure_after_r2scan": {"lattice_angstrom": [[9.567, 5.524, 0.0], [-9.567, 5.524, 0.0], [0.0, 0.0, 50.676]], "sites_fractional": [["Ga", 0.0066, 0.5037, 0.5516], ["Ga", 0.1661, 0.835, 0.5519], ["Ga", 0.0023, 0.0013, 0.554], ["Ga", 0.1689, 0.333, 0.5507], ["Ga", 0.3347, 0.6708, 0.5525], ["Ga", 0.3376, 0.1679, 0.5533], ["Ga", 0.4957, 0.4991, 0.5547], ["Ga", 0.6782, 0.8329, 0.5548], ["Ga", 0.5004, 0.0015, 0.5561], ["Ga", 0.6691, 0.3331, 0.5539], ["Ga", 0.8323, 0.6657, 0.554], ["Ga", 0.8367, 0.1671, 0.5549], ["N", 0.1685, 0.6697, 0.5395], ["N", 0.3353, 0.9998, 0.5408], ["N", 0.171, 0.167, 0.5401], ["N", 0.3334, 0.5024, 0.5404], ["N", 0.5091, 0.8371, 0.5431], ["N", 0.5051, 0.3381, 0.5413], ["N", 0.6647, 0.6612, 0.5415], ["N", 0.8367, 0.0025, 0.5409], ["N", 0.6691, 0.166, 0.5421], ["N", 0.8371, 0.5021, 0.5414], ["N", 0.9956, 0.8326, 0.541], ["N", 0.0014, 0.3346, 0.5406], ["Ga", 0.167, 0.6671, 0.5016], ["Ga", 0.3343, 0.0003, 0.5025], ["Ga", 0.1673, 0.1659, 0.5021], ["Ga", 0.3339, 0.5006, 0.5021], ["Ga", 0.5024, 0.8351, 0.5035], ["Ga", 0.5009, 0.3345, 0.5028], ["Ga", 0.6661, 0.6657, 0.5028], ["Ga", 0.8338, 0.0005, 0.5027], ["Ga", 0.6669, 0.1661, 0.5032], ["Ga", 0.8334, 0.5005, 0.5025], ["Ga", 0.9987, 0.8334, 0.5025], ["Ga", 0.9994, 0.3328, 0.5021], ["N", 0.0, 0.5, 0.4898], ["N", 0.1667, 0.8333, 0.4898], ["N", 0.0, 0.0, 0.4898], ["N", 0.1667, 0.3333, 0.4898], ["N", 0.3333, 0.6667, 0.4898], ["N", 0.3333, 0.1667, 0.4898], ["N", 0.5, 0.5, 0.4898], ["N", 0.6667, 0.8333, 0.4898], ["N", 0.5, 0.0, 0.4898], ["N", 0.6667, 0.3333, 0.4898], ["N", 0.8333, 0.6667, 0.4898], ["N", 0.8333, 0.1667, 0.4898], ["Ga", 0.0, 0.5, 0.4512], ["Ga", 0.1667, 0.8333, 0.4512], ["Ga", 0.0, 0.0, 0.4512], ["Ga", 0.1667, 0.3333, 0.4512], ["Ga", 0.3333, 0.6667, 0.4512], ["Ga", 0.3333, 0.1667, 0.4512], ["Ga", 0.5, 0.5, 0.4512], ["Ga", 0.6667, 0.8333, 0.4512], ["Ga", 0.5, 0.0, 0.4512], ["Ga", 0.6667, 0.3333, 0.4512], ["Ga", 0.8333, 0.6667, 0.4512], ["Ga", 0.8333, 0.1667, 0.4512], ["N", 0.1667, 0.6667, 0.4385], ["N", 0.3333, 1.0, 0.4385], ["N", 0.1667, 0.1667, 0.4385], ["N", 0.3333, 0.5, 0.4385], ["N", 0.5, 0.8333, 0.4385], ["N", 0.5, 0.3333, 0.4385], ["N", 0.6667, 0.6667, 0.4385], ["N", 0.8333, 1.0, 0.4385], ["N", 0.6667, 0.1667, 0.4385], ["N", 0.8333, 0.5, 0.4385], ["N", 0.0, 0.8333, 0.4385], ["N", 1.0, 0.3333, 0.4385], ["Ga", 0.1667, 0.6667, 0.3999], ["Ga", 0.3333, 1.0, 0.3999], ["Ga", 0.1667, 0.1667, 0.3999], ["Ga", 0.3333, 0.5, 0.3999], ["Ga", 0.5, 0.8333, 0.3999], ["Ga", 0.5, 0.3333, 0.3999], ["Ga", 0.6667, 0.6667, 0.3999], ["Ga", 0.8333, 1.0, 0.3999], ["Ga", 0.6667, 0.1667, 0.3999], ["Ga", 0.8333, 0.5, 0.3999], ["Ga", 0.0, 0.8333, 0.3999], ["Ga", 1.0, 0.3333, 0.3999], ["N", 0.0, 0.5, 0.3873], ["N", 0.1667, 0.8333, 0.3873], ["N", 0.0, 0.0, 0.3873], ["N", 0.1667, 0.3333, 0.3873], ["N", 0.3333, 0.6667, 0.3873], ["N", 0.3333, 0.1667, 0.3873], ["N", 0.5, 0.5, 0.3873], ["N", 0.6667, 0.8333, 0.3873], ["N", 0.5, 0.0, 0.3873], ["N", 0.6667, 0.3333, 0.3873], ["N", 0.8333, 0.6667, 0.3873], ["N", 0.8333, 0.1667, 0.3873], ["Ga", 0.0, 0.5, 0.3487], ["Ga", 0.1667, 0.8333, 0.3487], ["Ga", 0.0, 0.0, 0.3487], ["Ga", 0.1667, 0.3333, 0.3487], ["Ga", 0.3333, 0.6667, 0.3487], ["Ga", 0.3333, 0.1667, 0.3487], ["Ga", 0.5, 0.5, 0.3487], ["Ga", 0.6667, 0.8333, 0.3487], ["Ga", 0.5, 0.0, 0.3487], ["Ga", 0.6667, 0.3333, 0.3487], ["Ga", 0.8333, 0.6667, 0.3487], ["Ga", 0.8333, 0.1667, 0.3487], ["N", 0.1667, 0.6667, 0.336], ["N", 0.3333, 1.0, 0.336], ["N", 0.1667, 0.1667, 0.336], ["N", 0.3333, 0.5, 0.336], ["N", 0.5, 0.8333, 0.336], ["N", 0.5, 0.3333, 0.336], ["N", 0.6667, 0.6667, 0.336], ["N", 0.8333, 1.0, 0.336], ["N", 0.6667, 0.1667, 0.336], ["N", 0.8333, 0.5, 0.336], ["N", 0.0, 0.8333, 0.336], ["N", 1.0, 0.3333, 0.336], ["H", 0.3333, 1.0, 0.3159], ["H", 0.1667, 0.1667, 0.3159], ["H", 0.3333, 0.5, 0.3159], ["H", 0.5, 0.8333, 0.3159], ["H", 0.6667, 0.6667, 0.3159], ["H", 0.6667, 0.1667, 0.3159], ["H", 0.8333, 0.5, 0.3159], ["H", 0.0, 0.8333, 0.3159], ["H", 1.0, 0.3333, 0.3159], ["Ga", 0.9998, 0.4979, 0.9996], ["Ga", 0.1608, 0.8284, 0.0017], ["Ga", 0.9994, 0.0007, 0.9977], ["Ga", 0.1632, 0.3338, 0.0023], ["Ga", 0.3336, 0.6693, 0.9982], ["Ga", 0.3335, 0.167, 0.004], ["Ga", 0.4981, 0.4969, 0.0003], ["Ga", 0.6612, 0.8283, 0.9986], ["Ga", 0.4942, 0.0004, 0.9986], ["Ga", 0.6709, 0.3356, 0.9987], ["Ga", 0.8285, 0.6657, 0.0011], ["Ga", 0.829, 0.1621, 0.0004], ["N", 0.1661, 0.6635, 0.0125], ["N", 0.3296, 0.9978, 0.0139], ["N", 0.1642, 0.1668, 0.0132], ["N", 0.3323, 0.5005, 0.012], ["N", 0.4985, 0.8365, 0.0119], ["N", 0.5033, 0.3329, 0.013], ["N", 0.6608, 0.6638, 0.0132], ["N", 0.831, 0.9948, 0.0114], ["N", 0.6627, 0.1655, 0.0117], ["N", 0.8357, 0.5012, 0.0128], ["N", 0.9956, 0.8346, 0.0124], ["N", 0.9963, 0.3305, 0.0136], ["Ga", 0.1669, 0.6656, 0.0509], ["Ga", 0.3336, 0.9991, 0.0518], ["Ga", 0.1651, 0.166, 0.0516], ["Ga", 0.3338, 0.501, 0.051], ["Ga", 0.5, 0.8341, 0.0504], ["Ga", 0.5019, 0.3343, 0.0514], ["Ga", 0.6659, 0.6668, 0.0512], ["Ga", 0.833, 0.9987, 0.0504], ["Ga", 0.6656, 0.1665, 0.0506], ["Ga", 0.8339, 0.5001, 0.051], ["Ga", 0.9992, 0.8341, 0.051], ["Ga", 0.9991, 0.3332, 0.0516], ["N", 0.0, 0.5, 0.0639], ["N", 0.1667, 0.8333, 0.0639], ["N", 0.0, 0.0, 0.0639], ["N", 0.1667, 0.3333, 0.0639], ["N", 0.3333, 0.6667, 0.0639], ["N", 0.3333, 0.1667, 0.0639], ["N", 0.5, 0.5, 0.0639], ["N", 0.6667, 0.8333, 0.0639], ["N", 0.5, 0.0, 0.0639], ["N", 0.6667, 0.3333, 0.0639], ["N", 0.8333, 0.6667, 0.0639], ["N", 0.8333, 0.1667, 0.0639], ["Ga", 0.0, 0.5, 0.1025], ["Ga", 0.1667, 0.8333, 0.1025], ["Ga", 0.0, 0.0, 0.1025], ["Ga", 0.1667, 0.3333, 0.1025], ["Ga", 0.3333, 0.6667, 0.1025], ["Ga", 0.3333, 0.1667, 0.1025], ["Ga", 0.5, 0.5, 0.1025], ["Ga", 0.6667, 0.8333, 0.1025], ["Ga", 0.5, 0.0, 0.1025], ["Ga", 0.6667, 0.3333, 0.1025], ["Ga", 0.8333, 0.6667, 0.1025], ["Ga", 0.8333, 0.1667, 0.1025], ["N", 0.1667, 0.6667, 0.1151], ["N", 0.3333, 1.0, 0.1151], ["N", 0.1667, 0.1667, 0.1151], ["N", 0.3333, 0.5, 0.1151], ["N", 0.5, 0.8333, 0.1151], ["N", 0.5, 0.3333, 0.1151], ["N", 0.6667, 0.6667, 0.1151], ["N", 0.8333, 1.0, 0.1151], ["N", 0.6667, 0.1667, 0.1151], ["N", 0.8333, 0.5, 0.1151], ["N", 0.0, 0.8333, 0.1151], ["N", 1.0, 0.3333, 0.1151], ["Ga", 0.1667, 0.6667, 0.1538], ["Ga", 0.3333, 1.0, 0.1538], ["Ga", 0.1667, 0.1667, 0.1538], ["Ga", 0.3333, 0.5, 0.1538], ["Ga", 0.5, 0.8333, 0.1538], ["Ga", 0.5, 0.3333, 0.1538], ["Ga", 0.6667, 0.6667, 0.1538], ["Ga", 0.8333, 1.0, 0.1538], ["Ga", 0.6667, 0.1667, 0.1538], ["Ga", 0.8333, 0.5, 0.1538], ["Ga", 0.0, 0.8333, 0.1538], ["Ga", 1.0, 0.3333, 0.1538], ["N", 0.0, 0.5, 0.1664], ["N", 0.1667, 0.8333, 0.1664], ["N", 0.0, 0.0, 0.1664], ["N", 0.1667, 0.3333, 0.1664], ["N", 0.3333, 0.6667, 0.1664], ["N", 0.3333, 0.1667, 0.1664], ["N", 0.5, 0.5, 0.1664], ["N", 0.6667, 0.8333, 0.1664], ["N", 0.5, 0.0, 0.1664], ["N", 0.6667, 0.3333, 0.1664], ["N", 0.8333, 0.6667, 0.1664], ["N", 0.8333, 0.1667, 0.1664], ["Ga", 0.0, 0.5, 0.205], ["Ga", 0.1667, 0.8333, 0.205], ["Ga", 0.0, 0.0, 0.205], ["Ga", 0.1667, 0.3333, 0.205], ["Ga", 0.3333, 0.6667, 0.205], ["Ga", 0.3333, 0.1667, 0.205], ["Ga", 0.5, 0.5, 0.205], ["Ga", 0.6667, 0.8333, 0.205], ["Ga", 0.5, 0.0, 0.205], ["Ga", 0.6667, 0.3333, 0.205], ["Ga", 0.8333, 0.6667, 0.205], ["Ga", 0.8333, 0.1667, 0.205], ["N", 0.1667, 0.6667, 0.2176], ["N", 0.3333, 1.0, 0.2176], ["N", 0.1667, 0.1667, 0.2176], ["N", 0.3333, 0.5, 0.2176], ["N", 0.5, 0.8333, 0.2176], ["N", 0.5, 0.3333, 0.2176], ["N", 0.6667, 0.6667, 0.2176], ["N", 0.8333, 1.0, 0.2176], ["N", 0.6667, 0.1667, 0.2176], ["N", 0.8333, 0.5, 0.2176], ["N", 0.0, 0.8333, 0.2176], ["N", 1.0, 0.3333, 0.2176], ["H", 0.3333, 1.0, 0.2378], ["H", 0.1667, 0.1667, 0.2378], ["H", 0.3333, 0.5, 0.2378], ["H", 0.5, 0.8333, 0.2378], ["H", 0.6667, 0.6667, 0.2378], ["H", 0.6667, 0.1667, 0.2378], ["H", 0.8333, 0.5, 0.2378], ["H", 0.0, 0.8333, 0.2378], ["H", 1.0, 0.3333, 0.2378], ["O", 0.4663, 0.5941, 0.921], ["O", 0.1469, 0.7048, 0.6329], ["O", 0.5234, 0.3061, 0.8693], ["O", 0.2554, 0.7731, 0.8269], ["O", 0.9215, 0.6377, 0.7429], ["Ge", 0.0216, 0.2131, 0.8426], ["O", 0.4996, 0.461, 0.9647], ["O", 0.4894, 0.0147, 0.592], ["O", 0.771, 0.0673, 0.8842], ["Ge", 0.4237, 0.1044, 0.6094], ["O", 0.3735, 0.1946, 0.5883], ["O", 0.0281, 0.0303, 0.9607], ["O", 0.4705, 0.5181, 0.5906], ["Ge", 0.882, 0.1064, 0.7884], ["O", 0.6743, 0.4535, 0.7255], ["O", 0.7677, 0.8312, 0.5862], ["Ge", 0.4421, 0.4367, 0.9325], ["O", 0.5945, 0.4259, 0.9198], ["O", 0.5455, 0.6589, 0.8038], ["O", 0.8851, 0.171, 0.8202], ["O", 0.1148, 0.6003, 0.7787], ["O", 0.2604, 0.0376, 0.8703], ["O", 0.7479, 0.5694, 0.8718], ["Ge", 0.6722, 0.4088, 0.8883], ["O", 0.2839, 0.2858, 0.9242], ["Ge", 0.6937, 0.2354, 0.7644], ["O", 0.0278, 0.1718, 0.6373], ["Ge", 0.4971, 0.7334, 0.9435], ["O", 0.4166, 0.4497, 0.7154], ["O", 0.4621, 0.5466, 0.6608], ["O", 0.497, 0.2768, 0.6885], ["O", 0.7002, 0.7529, 0.6383], ["O", 0.385, 0.8691, 0.7307], ["Ge", 0.4425, 0.126, 0.867], ["O", 0.8088, 0.833, 0.8961], ["O", 0.6479, 0.1973, 0.7309], ["O", 0.7038, 0.336, 0.5899], ["O", 0.3798, 0.9989, 0.6849], ["O", 0.9851, 0.2958, 0.9179], ["Ge", 0.1916, 0.9106, 0.8951], ["O", 0.1289, 0.8077, 0.5865], ["O", 0.7043, 0.3601, 0.9626], ["O", 0.7161, 0.837, 0.8454], ["O", 0.0538, 0.184, 0.7762], ["O", 0.2712, 0.811, 0.9018], ["Ge", 0.1787, 0.1773, 0.9505], ["O", 0.1689, 0.324, 0.5882], ["Ge", 0.4517, 0.8903, 0.8949], ["Ge", 0.4634, 0.5849, 0.7738], ["Ge", 0.8424, 0.4746, 0.6047], ["O", 0.8035, 0.4043, 0.7772], ["O", 0.8008, 0.9234, 0.7914], ["Ge", 0.8371, 0.4916, 0.6665], ["O", 0.818, 0.6211, 0.5939], ["O", 0.8084, 0.6615, 0.9654], ["Ge", 0.016, 0.1653, 0.6029], ["O", 0.3459, 0.6716, 0.9623], ["Ge", 0.4323, 0.8942, 0.8338], ["O", 0.8536, 0.5889, 0.9185], ["Ge", 0.1645, 0.7554, 0.7976], ["Ge", 0.6592, 0.8328, 0.813], ["Ge", 0.9425, 0.5736, 0.7731], ["Ge", 0.3207, 0.4357, 0.6093], ["Ge", 0.1779, 0.608, 0.6098], ["O", 0.467, 0.8345, 0.8634], ["O", 0.4624, 0.0126, 0.9625], ["Ge", 0.3605, 0.0813, 0.7729], ["O", 0.5374, 0.1718, 0.7819], ["Ge", 0.8762, 0.2501, 0.8903], ["O", 0.7797, 0.3438, 0.6859], ["Ge", 0.858, 0.7044, 0.8936], ["Ge", 0.1263, 0.8417, 0.6193], ["Ge", 0.5955, 0.5542, 0.7225], ["Ge", 0.2137, 0.2587, 0.7935], ["Ge", 0.3513, 0.4991, 0.6884], ["O", 0.3693, 0.6563, 0.6993], ["O", 0.6077, 0.6239, 0.7537], ["O", 0.8415, 0.172, 0.9647], ["O", 0.5083, 0.1907, 0.6389], ["O", 0.2722, 0.139, 0.7932], ["O", 0.7711, 0.3269, 0.8915], ["O", 0.0024, 0.3227, 0.8651], ["O", 0.9688, 0.8263, 0.6303], ["O", 0.875, 0.1742, 0.5905], ["O", 0.6824, 0.6803, 0.6973], ["O", 0.0391, 0.0337, 0.5896], ["Ge", 0.3125, 0.689, 0.7293], ["O", 0.3114, 0.1505, 0.9667], ["O", 0.0284, 0.7962, 0.8827], ["O", 0.1896, 0.3605, 0.6787], ["O", 0.9829, 0.7069, 0.7978], ["O", 0.5529, 0.9087, 0.8103], ["O", 0.6444, 0.8023, 0.9631], ["O", 0.9584, 0.6358, 0.6843], ["O", 0.2285, 0.1276, 0.6704], ["O", 0.7071, 0.5223, 0.6541], ["O", 0.3461, 0.0996, 0.7387], ["O", 0.7803, 0.1414, 0.7675], ["Ge", 0.8116, 0.7648, 0.6127], ["O", 0.1827, 0.2885, 0.8264], ["Ge", 0.8187, 0.9481, 0.8709], ["O", 0.1427, 0.3124, 0.9642], ["Ge", 0.3109, 0.9616, 0.7168], ["O", 0.1315, 0.5992, 0.7232], ["O", 0.2275, 0.012, 0.9241], ["O", 0.3685, 0.6527, 0.7588], ["O", 0.1635, 0.8359, 0.966], ["O", 0.5061, 0.07, 0.8934], ["Ge", 0.9816, 0.3186, 0.9518], ["Ge", 0.1858, 0.242, 0.6551], ["Ge", 0.2999, 0.9857, 0.9534], ["O", 0.1294, 0.8606, 0.7146], ["O", 0.8922, 0.4589, 0.6362], ["O", 0.5402, 0.8624, 0.9194], ["O", 0.9898, 0.0584, 0.859], ["O", 0.0128, 0.478, 0.9636], ["O", 0.2279, 0.5024, 0.6272], ["O", 0.3194, 0.3151, 0.6313], ["Ge", 0.0331, 0.6794, 0.7158], ["O", 0.469, 0.0678, 0.8367], ["O", 0.3475, 0.4078, 0.7789], ["Ge", 0.6395, 0.3059, 0.7073], ["O", 0.0098, 0.5115, 0.59], ["Ge", 0.7449, 0.5135, 0.9468], ["Ge", 0.3936, 0.1391, 0.6663], ["Ge", 0.643, 0.6315, 0.664], ["O", 0.3132, 0.6791, 0.5877], ["O", 0.2788, 0.9023, 0.7793], ["O", 0.2715, 0.9946, 0.6293]]}, "definitions": "The barrier for holes is the channel's valence edge less the insulator's, and that for electrons is the insulator's conduction edge less the channel's. By our own rule, the glass's valence edge passes over one filled level for every 20 anions, which in oxides usually puts it 0.2 to 0.7 eV under the highest, and with nitrogen can put it further. Its conduction edge passes over up to as many empty levels that are spread over fewer than ten atoms.", "run_times": ["r²SCAN and HSE06 on the channel's crystal (4 atoms): 11 s on 16 vCPUs (Intel Xeon).", "melt, quench and vibrations of the glass with PET-MAD, 6 runs (114 atoms): 2,234 to 2,953 s each on 4 vCPUs (AMD EPYC).", "r²SCAN relaxation of the glass in the DFT code, 6 runs (114 atoms): 148 to 634 s each on 16 vCPUs (AMD EPYC, Intel Xeon).", "levels of the glass in the DFT code, once with HSE06 and twice with dielectric-dependent PBE0, 6 runs (114 atoms): 408 to 4,064 s each on 16 vCPUs (AMD EPYC, Intel Xeon).", "melt and quench of the insulator on the channel with PET-MAD, 10 runs (297 atoms): 1,083 to 3,598 s each on 16 vCPUs (AMD EPYC).", "r²SCAN relaxation of the stack in the DFT code, 10 runs (387 atoms): 411 to 898 s each on 16 vCPUs (AMD EPYC, Intel Xeon)."]}